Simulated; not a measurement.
{"material": "amorphous SiO₂/largely crystalline HfO₂ with an oxide layer of 50% Ba and 50% Yb", "family": "dipole layers between amorphous silica and largely crystalline hafnia", "design": {"dopant": "Ba", "codopant": "Yb", "share": 50}, "added_cations_1e14_per_cm2": {"Ba": 3.63, "Yb": 3.63}, "method": "Learned potentials made this structure. NEP89 quenched the two films, and PET-MAD relaxed them, and then, with every mass set to 25 u, melted the middle of the stack at 5000 K, held it at 3200 K for 4.5 ps, cooled it to 1400 K in 9 ps and then to 100 K, and relaxed it. r²SCAN in VASP at 420 eV (PAW, Γ point, dipole correction) then relaxed it for up to 12 steps, towards 0.12 eV/Å. Atoms tagged 0 stayed where the potentials put them, and those tagged 2 moved as one body. A threshold shift is the vacuum step of a blank, which is the same stack with a layer of HfO₂, less this stack's. The learned potential is poor for open 4f shells, so it melted Lu in place of Yb, and only the DFT relaxation tells the two apart. There Yb is trivalent, with its 4f electrons held in the core, so their levels are left out of the gap. Our DFT code has no PAW file of Eu, Gd or Yb with 4f in the core, so VASP calculated these cells. The undoped ones are our DFT code's.", "check_against_measurements": "This method missed its check: for six elements, differences between mean shifts were 0.32 V off, where 0.25 was allowed and predicting no change gives 0.44. That supports a large change's direction, and not its size. The other quantities are unchecked. No measured shift was compared for Ba. No measured shift was compared for Yb.", "limits": "There is no silicon channel, gate metal or fixed charge, and the layer was put at the interface by hand. The potentials have no explicit long-range electrostatics. PET-MAD's energies favour large dipoles more than r²SCAN's do, so it probably exaggerates differences between layers. The slab's free faces can set its gap. The melt's height is fixed by an assumed volume for each oxide, which the added thickness mostly repeats.", "note": "This is one small glass. Its step scatters from glass to glass by 0.6 to 1.2 V, depending on the layer, so only the mean of many is a prediction. A state's shares are of its weight inside VASP's PAW spheres, and another division would give other shares.", "zero_of_the_shifts": "The blank only adds HfO₂ to HfO₂, which should shift nothing, yet its vacuum step lies 0.26 ± 0.05 V from that of the stack with no layer, for an unknown cause. So the zero of these shifts is unsure by about that much, and those from the blank were mostly more negative than the measured ones.", "threshold_shift_of_all_cells_V": {"mean": -0.922, "standard_error": 0.08, "cells": 127, "mean_from_the_stack_with_no_layer": -0.654}, "r2SCAN": {"vacuum_step_hafnia_less_silica_eV": -0.181, "slab_gap_eV": 4.151, "highest_filled_state_shares": {"O": 0.95, "Si": 0.0, "Hf": 0.05, "Yb": 0.0, "Ba": 0.0}, "lowest_empty_state_shares": {"O": 0.48, "Si": 0.21, "Hf": 0.18, "Yb": 0.1, "Ba": 0.03}, "threshold_shift_V": -1.463, "largest_force_left_eV_per_angstrom": 0.352, "dopants": {"Ba": {"effective_coordination_number": 6.1, "oxygen_bond_angstrom": 2.754, "share_of_its_oxygens_on_Si": 0.43, "share_of_its_oxygens_on_Hf": 0.57}, "Yb": {"effective_coordination_number": 5.26, "oxygen_bond_angstrom": 2.205, "share_of_its_oxygens_on_Si": 0.32, "share_of_its_oxygens_on_Hf": 0.68}}, "Si_O_Si_bridges": 44, "oxygens_on_one_Si": 8, "O_O_bonds": 0}, "structure_from_the_learned_potentials": {"cell_angstrom": [10.5, 10.5, 29.0], "elements": "O Si Si O O Si Si O O Si O O Si O O O O O Si O O O O O O O O O Si O O Si O O O Si Si O O O Si O O O Si O O Si O O Si Si Si O Si O O O O Si O O Si Si Si O Si Si O O O O O O Hf O Hf Hf O O O O Hf Hf O Hf O O O O O O Hf Hf O O Hf Hf O O Hf O O Hf Hf O O O O Hf Hf O O Hf O O Hf O O O O O Hf O O Hf O Hf O Hf O O O O Hf O O O Hf O O O O Hf Yb O O Yb Ba Yb O O O Ba Ba O O O Ba O O Yb", "tags": "011101000001011010001111010101010000000011110111101000111001010111011001112211222121221112221211221122122221111211211122121212111222221211221121111111111111111111", "positions_angstrom": [[0.079, 10.281, 7.501], [6.965, 6.536, 9.873], [4.52, 5.878, 11.176], [1.135, 3.609, 9.663], [1.404, 2.57, 7.298], [7.028, 3.69, 8.82], [5.028, 10.358, 6.866], [2.867, 2.865, 5.187], [10.083, 4.404, 7.521], [9.795, 4.608, 5.91], [2.537, 8.238, 8.27], [6.157, 5.823, 11.085], [1.362, 2.436, 5.676], [10.039, 7.255, 12.385], [3.964, 4.78, 12.203], [9.0, 10.304, 5.342], [8.204, 9.367, 8.91], [5.268, 10.115, 8.445], [1.043, 3.939, 8.097], [8.203, 4.44, 5.558], [0.99, 9.078, 9.918], [4.302, 7.304, 11.998], [8.491, 3.381, 9.485], [3.477, 8.913, 13.746], [4.459, 1.349, 6.562], [1.763, 1.188, 10.695], [0.972, 0.906, 5.286], [6.252, 8.009, 9.623], [0.024, 10.211, 5.864], [1.902, 3.394, 12.215], [4.045, 9.175, 6.333], [6.26, 1.828, 11.033], [6.815, 3.069, 7.342], [0.403, 8.743, 5.343], [2.076, 5.134, 7.702], [9.358, 0.05, 8.554], [3.682, 5.298, 7.924], [0.218, 3.483, 5.149], [10.279, 6.094, 5.46], [7.656, 1.917, 5.223], [4.788, 7.949, 13.538], [0.573, 9.913, 12.308], [10.15, 2.451, 11.487], [5.109, 1.64, 12.055], [0.621, 7.326, 6.083], [3.964, 5.596, 9.59], [7.622, 2.512, 11.756], [6.598, 9.594, 9.293], [8.477, 6.935, 10.31], [2.228, 7.192, 5.872], [0.752, 10.412, 10.802], [4.264, 2.882, 6.033], [7.805, 0.562, 6.087], [8.265, 0.832, 7.632], [8.868, 3.323, 11.07], [5.993, 2.843, 9.757], [6.911, 5.345, 8.733], [6.435, 10.212, 6.083], [4.238, 3.925, 7.291], [2.66, 4.506, 13.187], [4.31, 6.599, 7.171], [9.351, 4.838, 11.488], [3.308, 7.849, 6.881], [1.181, 2.694, 11.002], [1.11, 7.77, 8.976], [9.868, 0.455, 10.015], [7.058, 3.302, 5.771], [9.823, 6.359, 11.076], [4.923, 6.847, 14.73], [5.545, 3.432, 5.154], [0.199, 7.421, 7.667], [0.625, 6.571, 10.039], [4.385, 8.969, 18.157], [9.668, 5.552, 18.16], [4.169, 3.765, 22.325], [0.287, 3.768, 23.8], [0.528, 8.94, 19.768], [3.122, 7.26, 18.571], [5.584, 5.52, 21.842], [3.054, 5.514, 22.037], [2.728, 0.263, 23.848], [1.725, 7.244, 20.077], [6.832, 2.014, 23.426], [0.634, 5.483, 19.605], [8.306, 5.515, 22.038], [6.833, 9.013, 23.426], [1.981, 0.483, 16.591], [7.119, 9.064, 17.961], [9.073, 10.303, 16.081], [7.978, 7.263, 23.849], [5.538, 3.768, 23.797], [5.581, 2.018, 21.84], [6.925, 2.475, 16.024], [1.584, 9.012, 23.427], [7.086, 2.092, 17.95], [4.614, 5.917, 17.933], [1.583, 5.514, 23.428], [4.17, 7.265, 22.327], [9.802, 8.914, 18.118], [1.809, 5.892, 17.903], [1.583, 2.014, 23.426], [0.287, 0.267, 23.799], [4.481, 3.807, 20.145], [9.42, 3.765, 22.326], [9.419, 7.266, 22.326], [0.286, 7.269, 23.802], [0.332, 2.018, 21.842], [6.842, 0.328, 19.875], [7.146, 5.469, 18.142], [8.296, 7.254, 18.382], [5.734, 5.446, 19.71], [3.056, 9.014, 22.038], [1.6, 3.666, 19.406], [8.466, 3.799, 18.449], [7.978, 0.263, 23.848], [9.672, 3.841, 20.193], [0.47, 9.627, 16.494], [0.662, 8.278, 15.12], [2.728, 7.261, 23.85], [3.055, 2.016, 22.036], [9.655, 7.318, 20.116], [8.305, 9.015, 22.037], [5.792, 9.083, 19.694], [2.729, 3.764, 23.851], [4.396, 7.22, 20.196], [9.419, 0.265, 22.324], [5.578, 3.825, 15.877], [0.497, 2.084, 19.791], [4.336, 0.197, 20.177], [4.168, 0.265, 22.325], [5.536, 0.269, 23.798], [0.334, 5.519, 21.843], [8.305, 2.016, 22.036], [5.536, 7.268, 23.801], [3.173, 0.119, 18.269], [0.333, 9.018, 21.842], [9.706, 0.167, 20.211], [9.735, 2.091, 18.265], [6.834, 5.514, 23.427], [5.584, 9.018, 21.843], [6.9, 7.309, 19.843], [8.483, 3.71, 16.265], [7.979, 3.764, 23.85], [5.636, 2.042, 19.667], [7.185, 9.284, 15.744], [2.908, 3.7, 14.54], [6.717, 0.251, 10.479], [1.549, 8.014, 13.224], [8.382, 9.348, 12.212], [8.445, 0.298, 18.456], [1.802, 5.871, 13.429], [1.649, 0.404, 19.546], [6.252, 8.734, 13.617], [3.832, 1.112, 14.006], [10.204, 5.718, 15.467], [6.959, 3.694, 19.852], [1.818, 8.821, 18.028], [7.873, 7.174, 16.26], [3.097, 3.766, 17.106], [4.358, 1.72, 18.073], [6.342, 0.717, 15.329], [6.001, 5.866, 16.232]]}, "structure_after_r2SCAN": {"cell_angstrom": [10.5, 10.5, 29.0], "elements": "O Si Si O O Si Si O O Si O O Si O O O O O Si O O O O O O O O O Si O O Si O O O Si Si O O O Si O O O Si O O Si O O Si Si Si O Si O O O O Si O O Si Si Si O Si Si O O O O O O Hf O Hf Hf O O O O Hf Hf O Hf O O O O O O Hf Hf O O Hf Hf O O Hf O O Hf Hf O O O O Hf Hf O O Hf O O Hf O O O O O Hf O O Hf O Hf O Hf O O O O Hf O O O Hf O O O O Hf Yb O O Yb Ba Yb O O O Ba Ba O O O Ba O O Yb", "tags": "011101000001011010001111010101010000000011110111101000111001010111011001112211222121221112221211221122122221111211211122121212111222221211221121111111111111111111", "positions_angstrom": [[0.079, 10.281, 7.501], [6.914, 6.518, 9.777], [4.489, 5.834, 11.089], [1.088, 3.659, 9.647], [1.404, 2.57, 7.298], [6.98, 3.688, 8.829], [5.028, 10.358, 6.866], [2.867, 2.865, 5.187], [10.083, 4.404, 7.521], [9.795, 4.608, 5.91], [2.537, 8.238, 8.27], [6.128, 5.86, 11.047], [1.362, 2.436, 5.676], [9.82, 7.445, 12.121], [4.026, 4.843, 12.272], [9.0, 10.304, 5.342], [8.205, 9.402, 8.963], [5.268, 10.115, 8.445], [1.043, 3.939, 8.097], [8.203, 4.44, 5.558], [0.959, 9.054, 9.919], [4.064, 7.312, 11.63], [8.472, 3.451, 9.484], [3.278, 9.012, 13.272], [4.459, 1.349, 6.562], [1.797, 1.166, 10.462], [0.972, 0.906, 5.286], [6.244, 8.001, 9.55], [0.024, 10.211, 5.864], [2.217, 3.216, 11.959], [4.045, 9.175, 6.333], [6.285, 1.85, 11.098], [6.815, 3.069, 7.342], [0.403, 8.743, 5.343], [2.076, 5.134, 7.702], [9.358, 0.05, 8.554], [3.682, 5.298, 7.924], [0.218, 3.483, 5.149], [10.279, 6.094, 5.46], [7.656, 1.917, 5.223], [4.592, 8.084, 13.029], [0.628, 10.066, 12.249], [10.237, 2.519, 11.484], [5.281, 1.761, 12.297], [0.621, 7.326, 6.083], [3.932, 5.48, 9.561], [7.725, 2.474, 11.742], [6.584, 9.603, 9.333], [8.482, 6.733, 9.983], [2.228, 7.192, 5.872], [0.761, 10.439, 10.712], [4.264, 2.882, 6.033], [7.805, 0.562, 6.087], [8.265, 0.832, 7.632], [8.916, 3.361, 11.053], [5.985, 2.843, 9.811], [6.732, 5.306, 8.67], [6.435, 10.212, 6.083], [4.238, 3.925, 7.291], [2.512, 4.552, 12.896], [4.31, 6.599, 7.171], [9.338, 4.879, 11.521], [3.308, 7.849, 6.881], [1.237, 2.646, 10.878], [1.111, 7.755, 8.965], [9.882, 0.526, 9.98], [7.058, 3.302, 5.771], [9.745, 6.384, 10.939], [4.833, 7.165, 14.383], [5.545, 3.432, 5.154], [0.199, 7.421, 7.667], [0.629, 6.563, 10.002], [3.812, 8.678, 17.453], [9.078, 5.254, 17.478], [3.514, 3.483, 21.564], [-0.368, 3.486, 23.039], [-0.067, 8.7, 19.041], [2.524, 6.996, 17.85], [4.929, 5.238, 21.082], [2.399, 5.233, 21.276], [2.074, -0.018, 23.087], [1.108, 6.99, 19.344], [6.177, 1.732, 22.665], [0.015, 5.23, 18.909], [7.651, 5.234, 21.277], [6.178, 8.732, 22.665], [1.453, 0.277, 15.917], [6.582, 8.731, 17.314], [8.633, 9.788, 15.037], [7.323, 6.982, 23.088], [4.882, 3.486, 23.037], [4.926, 1.736, 21.079], [6.385, 2.2, 15.25], [0.928, 8.731, 22.666], [6.515, 1.873, 17.212], [4.058, 5.674, 17.194], [0.928, 5.232, 22.667], [3.515, 6.984, 21.566], [9.238, 8.714, 17.38], [1.191, 5.636, 17.206], [0.928, 1.732, 22.665], [-0.368, -0.014, 23.038], [3.851, 3.528, 19.367], [8.765, 3.483, 21.565], [8.764, 6.985, 21.565], [-0.368, 6.988, 23.041], [-0.323, 1.737, 21.081], [6.206, 0.057, 19.132], [6.561, 5.202, 17.452], [7.728, 6.967, 17.71], [5.127, 5.184, 18.983], [2.4, 8.732, 21.277], [0.936, 3.408, 18.766], [7.847, 3.52, 17.716], [7.324, -0.018, 23.087], [9.009, 3.524, 19.453], [-0.034, 9.385, 15.819], [0.501, 7.976, 14.657], [2.073, 6.98, 23.089], [2.4, 1.735, 21.276], [9.052, 7.064, 19.374], [7.65, 8.734, 21.277], [5.197, 8.778, 18.969], [2.074, 3.482, 23.09], [3.767, 6.93, 19.46], [8.764, -0.016, 21.564], [4.983, 3.486, 15.18], [-0.164, 1.801, 19.049], [3.699, -0.101, 19.449], [3.513, -0.016, 21.564], [4.882, -0.012, 23.037], [-0.321, 5.238, 21.082], [7.65, 1.734, 21.275], [4.881, 6.986, 23.04], [2.613, -0.171, 17.611], [-0.322, 8.736, 21.081], [9.061, -0.081, 19.464], [9.128, 1.8, 17.476], [6.179, 5.232, 22.666], [4.929, 8.736, 21.082], [6.281, 7.005, 19.144], [7.847, 3.525, 15.546], [7.324, 3.482, 23.089], [5.058, 1.774, 18.93], [6.569, 8.805, 15.092], [2.298, 3.946, 14.34], [6.661, 0.299, 10.482], [1.402, 7.973, 12.788], [8.428, 9.778, 12.372], [7.788, 0.042, 17.736], [1.606, 5.86, 12.691], [1.021, 0.165, 18.82], [6.057, 8.774, 12.874], [3.347, 1.084, 13.757], [9.891, 5.48, 14.916], [6.328, 3.428, 19.121], [1.27, 8.593, 17.372], [7.48, 6.834, 15.634], [2.575, 3.491, 16.736], [3.827, 1.38, 17.35], [5.896, 0.33, 14.928], [5.579, 5.522, 15.546]]}, "run_times": ["melt and quench of 2 cells with the learned potential PET-MAD, 64 runs (162 atoms): 2,030 to 5,521 s each on 4 vCPUs (AMD EPYC, Intel Xeon).", "r²SCAN relaxation in VASP, 128 runs (162 atoms): 865 to 6,816 s each on 16 vCPUs (AMD EPYC, Intel Xeon).", "HSE06 single point in VASP, 4 runs (162 atoms): 1,138 to 2,024 s each on 16 vCPUs (AMD EPYC, Intel Xeon)."]}